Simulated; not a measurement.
{"material": "amorphous ZrO₂", "defect": "Ru in place of Zr", "method": "These results are calculated by density functional theory, in the hybrid HSE06 unless a key names another functional. The film is modelled by 6 periodic cells, with no surface, which were chosen from 12 for a low energy and a wide gap. First the learned potential PET-MAD-S 1.6 quenched them from the melt at about 70 K/ps, with springs to keep hot anions from pairing. r²SCAN then aged each by keeping whichever of over 100 local disturbances lowered it, and r²SCAN+rVV10 relaxed it to zero stress. Plain r²SCAN then relaxed its atoms once more. Each site is a random Zr atom of a cell. The film only relaxes about the defect, and isn't melted or annealed with it, so an impurity that was there during growth may be bonded otherwise. Our plane-wave PAW DFT code relaxed each charge at fixed volume and spin, first in r²SCAN (500 eV) from distorted starts and from the neighbouring charges' structures, and then in HSE06 (450 eV) from the best of those, and at some sites also from the bond that two holes make in the cell with nothing added, at Γ. Spin–orbit coupling and zero-point motion are left out. Charged cells have Kumagai and Oba's correction, and vertical levels that of Gake et al., both in our own code, with the film's dielectric constants from perturbation theory in r²SCAN, at Γ in one to three of its cells. A carrier that is trapped away from the defect gets a point charge of its own, even in a neutral cell. Where such a neutral has one pair and no spin, the defect's point charge is shifted by the dipole of the ions' moves. With a distant carrier the correction is rough, and can be off by more than the error stated below.", "known_error": "In our tests, mostly on vacancies, H and main-group guests in oxides and nitrides, a site's thermodynamic level in HSE06 moved by 0.05 eV in VASP at the same structures (root mean square), by 0.2 in a cell four times as large, and by 0.2 with 60% more starts, which moved a mean of six sites by 0.1. Most hardly moved, and a few by 1 eV or more. Those starts moved HSE06's vertical levels by 0.4 eV, and formation energies in both HSE06 and r²SCAN by 0.2, apart from two sites in Si₃N₄. Where we compared them, HSE06's gaps of such cells lay from about 1.5 eV under measured ones (SiO₂ and AlN) to about 1 over (Nb₂O₅), so whether a level near an edge is in a real film's gap isn't settled.", "check_against_measurements": "In HSE06, eleven vertical levels in amorphous oxides were 0.9 eV from measured absorption, photoemission and detrapping energies (root mean square), which misses our bar of 0.6, though an absorption also has the attraction that these leave out. The error in a change was 1.2 eV, against 2.1 for predicting none. HSE06's thermodynamic levels in two silicate glasses failed against redox potentials in melts: under 80% of pairs were in order, and changes were worse than predicting none. A melt compensates each charge and these cells don't, and the errors follow the defect's charge, by about 1 eV for each unit.", "definitions": "A level is the Fermi level at which two relaxed charges are equal in energy, whatever barrier lies between them. A vertical level keeps the atoms of its first charge, and has no attraction between electron and hole. Each method's edges are its own highest filled and lowest empty levels of the same cell with nothing added. They can be tail states, and they and the film's own traps can lie on the miscoordinated atoms that a fast quench leaves. U is the level at which a charge gains an electron less that at which it loses one. It is given only at sites where every carrier is on or beside the defect, and the spin on the Ru changes in both steps with no bond between anions made or broken, so its mean needn't be the difference of the mean levels. A carrier counts as spread if under about half of it lies in a sphere of 15 atoms' volume. So small a cell can't hold a shallow, hydrogen-like state. A state with no unpaired electron is spin-restricted. Each method has its own state of each charge, which is the lowest that it found before any correction, except that one with a spread carrier has to be 0.7 eV lower to count, and one with a carrier trapped elsewhere 0.5 eV. Charges that weren't tried can be lower, as the film itself can trap further carriers. A bond is any contact within 0.45 Å of the covalent radii's sum that no third atom bridges at over 80°. But two cations, or two anions, that have two N or O neighbours in common count as bonded only if they share a filled orbital near the gap. Formation energies have the Fermi level at the method's own valence edge, and exchange atoms with hcp Ru and ω-Zr. They leave out what the glass itself gained, where undoing the defect shows a gain. If the Ru held all the change, its formal valence would be the charge plus 4. An atom's spin or share is that in its Voronoi cell. Where a state lists contacts between the film's cations, two that have an N or O neighbour in common appear only if they share a filled orbital near the gap. A real bond can be missing from that list.", "charges_tried": ["+2", "+1", "0", "−1", "−2"], "site": "1 of 6", "place_angstrom": [0.27, 10.77, 0.55], "bonds_of_the_Zr_that_was_there_in_r2scan": "O at 2.03, O at 2.06, O at 2.07, O at 2.10, O at 2.13, O at 2.23 Å", "the_host_cells_atoms_by_number_of_bonds_in_r2scan": {"O": {"2": 1, "3": 48, "4": 23}, "Zr": {"5": 1, "6": 12, "7": 23}}, "structure_before_relaxing_made_from_the_r2scan_host": {"lattice_angstrom": [[10.781, -0.243, 0.271], [-0.239, 11.402, 0.036], [0.272, 0.034, 10.858]], "positions_angstrom": {"O1": [11.08, 0.84, 10.55], "O2": [0.97, 1.37, 7.25], "O3": [10.12, 6.13, 8.56], "O4": [5.57, 4.63, 1.1], "O5": [1.54, 9.35, 1.35], "O6": [9.0, 8.12, 9.72], "O7": [5.75, 11.24, 7.45], "O8": [2.54, 5.81, 5.42], "O9": [9.94, 6.13, 0.72], "O10": [10.01, 3.56, 1.99], "O11": [0.52, 10.02, 9.43], "O12": [8.1, 4.27, 5.64], "O13": [11.04, 8.69, 3.85], "O14": [5.45, 4.95, 3.89], "O15": [10.36, 9.97, 7.36], "O16": [4.99, 7.62, 0.93], "O17": [-0.52, 7.84, 6.15], "O18": [5.62, 1.86, 1.36], "O19": [8.41, 4.07, 10.84], "O20": [6.07, 11.73, 3.92], "O21": [2.15, 5.17, 8.2], "O22": [10.06, 2.67, 4.63], "O23": [7.68, 6.67, 6.72], "O24": [0.89, 3.88, 10.21], "O25": [4.41, 1.62, 6.08], "O26": [2.54, 5.73, 0.32], "O27": [3.29, 10.88, 4.7], "O28": [9.12, -0.2, 4.6], "O29": [1.23, 0.35, 2.14], "O30": [2.76, -0.11, 10.47], "O31": [3.28, 3.02, 0.6], "O32": [5.83, 7.79, 3.59], "O33": [5.27, 1.02, 9.83], "O34": [-0.43, 5.56, 4.37], "O35": [0.93, 6.89, 2.11], "O36": [8.14, 5.87, 2.97], "O37": [4.39, 6.22, 8.71], "O38": [1.71, 8.08, 8.19], "O39": [9.53, 9.22, 1.45], "O40": [6.79, 6.54, 9.44], "O41": [3.18, 8.34, 5.77], "O42": [7.19, 1.91, 5.92], "O43": [7.02, 2.24, 8.62], "O44": [8.09, 4.61, 8.17], "O45": [1.83, 4.36, 2.76], "O46": [7.95, 9.43, 6.35], "O47": [5.34, 3.95, 9.29], "O48": [3.11, 2.7, 8.68], "O49": [8.62, 0.52, 7.54], "O50": [9.14, 12.41, 2.06], "O51": [3.34, 8.42, 10.37], "O52": [5.46, 3.86, 6.73], "O53": [7.6, 7.27, 0.99], "O54": [1.35, 13.51, 4.16], "O55": [4.26, 8.84, 8.1], "O56": [7.71, 1.47, 0.09], "O57": [8.6, 8.17, 4.15], "O58": [2.2, 3.26, 6.22], "O59": [4.01, -0.4, 2.04], "O60": [6.9, -1.09, 1.78], "O61": [2.76, 11.06, 7.49], "O62": [4.19, 2.66, 3.62], "O63": [8.66, 10.75, 9.94], "O64": [9.89, 2.33, 8.91], "O65": [3.8, 6.16, 2.57], "O66": [6.35, 9.64, 9.93], "O67": [5.17, 6.74, 6.21], "O68": [7.3, 2.79, 3.3], "O69": [0.91, -0.24, 4.74], "O70": [3.38, 8.62, 3.16], "O71": [10.54, 3.9, 6.92], "O72": [5.75, 9.67, 5.21], "Zr73": [6.19, 6.28, 2.16], "Zr74": [4.95, 2.17, 7.93], "Zr75": [7.76, 9.18, 0.33], "Zr76": [7.16, 0.15, 9.12], "Zr77": [3.02, 6.83, 7.28], "Zr78": [8.75, 6.02, 10.06], "Zr79": [9.77, 7.43, 2.54], "Zr80": [10.62, 0.96, 3.77], "Zr81": [2.57, 9.82, 9.11], "Zr82": [2.13, -1.22, 3.24], "Zr83": [5.73, 3.05, 4.8], "Zr84": [5.13, 9.99, 3.16], "Zr85": [10.4, 0.12, 8.64], "Zr86": [6.22, 5.5, 7.68], "Zr87": [3.86, 4.08, 2.33], "Zr88": [1.07, 3.33, 8.03], "Zr89": [9.64, 2.4, 0.26], "Zr90": [5.27, 7.92, 9.79], "Zr91": [7.38, -0.11, 5.74], "Zr92": [3.96, 6.89, 4.46], "Zr93": [7.01, 7.96, 5.35], "Zr94": [8.51, 2.8, 7.26], "Zr95": [2.76, 7.63, 1.37], "Zr96": [10.51, 8.19, 8.39], "Zr97": [3.4, 4.5, 9.7], "Zr98": [1.14, 4.1, 4.72], "Zr99": [0.68, 5.1, 1.08], "Zr100": [4.07, 1.07, 11.47], "Zr101": [4.12, 10.05, 6.43], "Zr102": [8.82, 4.11, 3.72], "Zr103": [6.63, 3.13, 10.69], "Zr104": [2.4, 1.22, 5.74], "Zr105": [7.3, 1.0, 2.21], "Zr106": [9.49, 5.68, 6.56], "Zr107": [9.9, 9.42, 5.4], "Ru108": [0.27, 10.77, 0.55]}}, "gap_in_hse06_ev": 5.28, "gap_in_r2scan_ev": 4.11, "levels": [{"charges": "+2/+1", "above_valence_edge_in_hse06_ev": 1.2, "below_conduction_edge_in_hse06_ev": 4.08, "above_valence_edge_in_r2scan_ev": 0.13, "notes_on_hse06": ["Here a carrier lies mainly on the film's atoms beyond the defect's first neighbours at charge +2, in a trap that the film has anyway or that the defect made."]}, {"charges": "+1/0", "above_valence_edge_in_hse06_ev": 1.81, "below_conduction_edge_in_hse06_ev": 3.47, "above_valence_edge_in_r2scan_ev": 1.38}, {"charges": "0/−1", "above_valence_edge_in_hse06_ev": 3.05, "below_conduction_edge_in_hse06_ev": 2.23, "above_valence_edge_in_r2scan_ev": 2.22}, {"charges": "−1/−2", "above_valence_edge_in_hse06_ev": 3.72, "below_conduction_edge_in_hse06_ev": 1.56, "above_valence_edge_in_r2scan_ev": 2.96}], "vertical_levels": [{"from_charge": "+1", "to_charge": "0", "above_valence_edge_in_hse06_ev": 2.62, "below_conduction_edge_in_hse06_ev": 2.66}, {"from_charge": "0", "to_charge": "+1", "above_valence_edge_in_hse06_ev": 1.01, "below_conduction_edge_in_hse06_ev": 4.27}, {"from_charge": "0", "to_charge": "−1", "above_valence_edge_in_hse06_ev": 3.69, "below_conduction_edge_in_hse06_ev": 1.59}, {"from_charge": "−1", "to_charge": "0", "above_valence_edge_in_hse06_ev": 1.89, "below_conduction_edge_in_hse06_ev": 3.39}, {"from_charge": "−1", "to_charge": "−2", "above_valence_edge_in_hse06_ev": 4.48, "below_conduction_edge_in_hse06_ev": 0.8}, {"from_charge": "−2", "to_charge": "−1", "above_valence_edge_in_hse06_ev": 2.9, "below_conduction_edge_in_hse06_ev": 2.38}], "u_by_charge_in_hse06_ev": {"0": 1.24, "−1": 0.67}, "states_in_hse06": [{"charge": "+2", "unpaired_electrons": 2, "carriers": "some trapped elsewhere in the film", "lowest_of_the_charges_tried_at_fermi_levels": "below 1.20 eV", "formation_energy_in_r2scan_ev": 6.47, "correction_included_in_hse06_ev": 0.21, "bonds_of_the_added_Ru": "O at 1.92, O at 1.93, O at 1.97, O at 1.98, O at 2.00, O at 2.03 Å", "new_bonds_between_anions": ["O14–O36 at 1.46 Å"], "atoms_with_most_spin": [{"atom": "Ru108", "spin": 1.53}, {"atom": "O39", "spin": 0.12, "from_the_added_atom_angstrom": 2.0, "bonds": "Ru at 1.97, Zr at 2.09, Zr at 2.10 Å"}], "trapped_pairs": [{"what": "two holes, in a new bond", "mainly_on": [{"atom": "O14", "from_the_added_atom_angstrom": 8.0, "bonds": "O at 1.46, Zr at 2.19, Zr at 2.48 Å"}, {"atom": "O36", "from_the_added_atom_angstrom": 6.7, "bonds": "O at 1.46, Zr at 2.25, Zr at 2.27, Zr at 2.41 Å"}]}], "other_minima": [{"uncorrected_energy_over_this_in_hse06_ev": 0.55, "unpaired_electrons": 4}, {"uncorrected_energy_over_this_in_hse06_ev": 0.99, "unpaired_electrons": 2, "carriers": "on or beside the defect"}, {"uncorrected_energy_over_this_in_hse06_ev": 1.31, "unpaired_electrons": 0, "carriers": "on or beside the defect"}], "unpaired_electrons_tried_in_either_method": [0, 2, 4], "starts": {"HSE06": 4, "r²SCAN": 21}, "largest_force_ev_per_angstrom": 0.034, "relaxed_positions_of_atoms_that_moved_over_0.15_angstrom": {"O1": [11.15, 0.7, 10.62], "O3": [9.94, 6.23, 8.67], "O4": [5.12, 4.55, 1.06], "O5": [1.35, 9.2, 1.38], "O6": [9.01, 8.4, 9.75], "O7": [5.88, 10.94, 7.27], "O9": [10.0, 6.48, 0.84], "O10": [9.86, 3.8, 1.94], "O12": [8.12, 4.05, 5.73], "O13": [11.34, 8.71, 4.03], "O14": [6.15, 5.2, 3.85], "O16": [4.88, 7.39, 0.76], "O18": [5.69, 1.82, 1.05], "O19": [7.73, 5.04, 11.4], "O23": [7.59, 6.55, 6.46], "O27": [3.51, 10.88, 4.59], "O28": [9.31, -0.21, 4.65], "O31": [3.11, 2.83, 0.62], "O32": [5.8, 7.83, 3.38], "O33": [5.04, 0.75, 9.51], "O35": [1.12, 6.86, 2.22], "O36": [7.46, 5.81, 3.64], "O39": [9.67, 9.62, 1.36], "O40": [6.81, 6.78, 9.24], "O42": [7.17, 1.78, 6.05], "O43": [6.95, 2.16, 8.78], "O44": [7.95, 4.56, 8.26], "O45": [1.59, 4.36, 2.74], "O46": [8.05, 9.28, 6.07], "O50": [9.19, 12.55, 2.17], "O51": [3.35, 8.57, 10.4], "O53": [7.5, 7.56, 1.04], "O56": [7.97, 2.3, 0.4], "O57": [8.88, 8.14, 3.87], "O60": [6.92, -0.88, 1.75], "O61": [2.79, 11.0, 7.34], "O62": [4.36, 3.13, 3.73], "O63": [8.47, 11.15, 10.08], "O65": [3.85, 6.05, 2.67], "O67": [5.01, 6.69, 6.17], "O69": [1.08, -0.2, 4.77], "O72": [5.84, 9.58, 5.06], "Zr73": [6.09, 6.21, 1.9], "Zr75": [7.82, 9.46, 0.4], "Zr76": [7.0, 0.06, 8.95], "Zr78": [8.64, 6.43, 10.26], "Zr79": [10.34, 7.93, 2.41], "Zr82": [2.27, -1.12, 3.24], "Zr83": [5.92, 2.98, 4.93], "Zr87": [3.53, 4.01, 2.24], "Zr89": [9.92, 2.31, 0.38], "Zr91": [7.49, -0.21, 5.64], "Zr93": [7.21, 7.83, 4.93], "Zr94": [8.45, 2.74, 7.41], "Zr99": [0.57, 5.26, 1.09], "Zr100": [4.15, 1.03, 11.32], "Zr103": [6.66, 3.47, 10.73], "Zr105": [7.37, 1.19, 2.15], "Zr106": [9.41, 5.64, 6.7], "Ru108": [0.52, 10.74, 0.42]}}, {"charge": "+1", "unpaired_electrons": 3, "carriers": "on or beside the defect", "lowest_of_the_charges_tried_at_fermi_levels": "above 1.20 eV and below 1.81 eV", "formation_energy_in_r2scan_ev": 6.6, "correction_included_in_hse06_ev": 0.06, "bonds_of_the_added_Ru": "O at 1.88, O at 1.88, O at 1.90, O at 1.95, O at 1.95, O at 1.97 Å", "atoms_with_most_spin": [{"atom": "Ru108", "spin": 2.07}, {"atom": "O1", "spin": 0.19, "from_the_added_atom_angstrom": 1.9, "bonds": "Ru at 1.88, Zr at 2.06, Zr at 2.25 Å"}, {"atom": "O30", "spin": 0.14, "from_the_added_atom_angstrom": 1.9, "bonds": "Ru at 1.88, Zr at 2.07, Zr at 2.10 Å"}, {"atom": "O39", "spin": 0.14, "from_the_added_atom_angstrom": 1.9, "bonds": "Ru at 1.95, Zr at 2.10, Zr at 2.13 Å"}], "other_minima": [{"uncorrected_energy_over_this_in_hse06_ev": 2.57, "unpaired_electrons": 3, "carriers": "some trapped elsewhere in the film"}], "unpaired_electrons_tried_in_either_method": [1, 3], "starts": {"HSE06": 2, "r²SCAN": 15}, "largest_force_ev_per_angstrom": 0.014, "relaxed_positions_of_atoms_that_moved_over_0.15_angstrom": {"O1": [11.01, 0.72, 10.77], "O2": [0.77, 1.36, 7.42], "O3": [9.98, 6.36, 8.61], "O4": [5.34, 4.48, 1.0], "O5": [1.31, 9.25, 1.3], "O6": [9.1, 8.6, 9.74], "O7": [5.8, 11.15, 7.22], "O9": [10.07, 6.52, 0.79], "O10": [9.84, 3.87, 2.0], "O11": [0.62, 10.19, 9.46], "O12": [8.14, 4.3, 5.86], "O13": [11.37, 8.71, 3.99], "O14": [4.38, 3.94, 4.17], "O15": [10.23, 10.04, 7.41], "O16": [4.94, 7.33, 0.59], "O17": [-0.25, 7.88, 6.18], "O18": [5.99, 0.9, 0.28], "O19": [7.84, 5.23, 11.27], "O20": [6.07, 11.86, 4.03], "O21": [2.02, 5.14, 8.3], "O22": [10.12, 2.76, 4.52], "O23": [7.81, 6.7, 6.52], "O25": [4.2, 1.59, 6.04], "O27": [3.5, 10.74, 4.52], "O28": [9.3, -0.16, 4.69], "O29": [1.09, 0.26, 2.08], "O30": [2.68, 0.0, 10.65], "O31": [3.16, 2.84, 0.52], "O32": [5.87, 7.94, 3.21], "O33": [4.65, 0.56, 9.28], "O35": [1.19, 6.89, 2.2], "O36": [7.52, 5.85, 3.41], "O37": [4.48, 6.48, 8.11], "O38": [1.82, 8.25, 8.23], "O39": [9.67, 9.66, 1.36], "O40": [6.84, 6.79, 9.09], "O41": [3.45, 8.19, 5.87], "O43": [6.75, 2.17, 8.75], "O44": [7.74, 4.48, 8.52], "O46": [8.07, 9.27, 6.01], "O47": [5.03, 4.02, 9.21], "O48": [2.89, 2.65, 8.59], "O50": [8.96, 12.61, 2.2], "O51": [3.39, 8.65, 10.38], "O52": [5.58, 3.72, 6.66], "O53": [7.56, 7.66, 0.97], "O55": [4.38, 9.23, 8.17], "O56": [7.75, 2.58, 0.53], "O57": [8.95, 8.17, 3.86], "O58": [1.87, 3.24, 6.24], "O59": [3.96, -0.58, 1.91], "O60": [6.96, -0.9, 1.95], "O61": [2.6, 10.94, 7.2], "O62": [4.9, 2.02, 2.37], "O63": [8.35, 11.3, 10.19], "O64": [9.77, 2.31, 9.16], "O65": [4.08, 6.02, 2.53], "O67": [5.55, 6.48, 5.51], "O68": [7.19, 2.92, 3.38], "O71": [10.24, 3.91, 7.17], "O72": [5.87, 9.54, 5.1], "Zr73": [6.26, 6.26, 1.8], "Zr74": [4.75, 2.28, 7.92], "Zr75": [7.77, 9.59, 0.46], "Zr76": [6.78, 0.12, 9.12], "Zr77": [2.71, 6.75, 7.25], "Zr78": [8.66, 6.63, 10.13], "Zr79": [10.35, 7.92, 2.36], "Zr81": [2.78, 10.14, 9.08], "Zr82": [2.26, -1.14, 3.2], "Zr83": [5.62, 2.49, 4.73], "Zr85": [10.16, 0.14, 8.77], "Zr86": [6.24, 5.56, 7.29], "Zr87": [3.84, 3.89, 2.27], "Zr88": [0.86, 3.34, 8.09], "Zr89": [9.72, 2.38, 0.49], "Zr90": [5.27, 7.99, 9.54], "Zr91": [7.49, -0.21, 5.71], "Zr93": [7.19, 7.77, 4.83], "Zr94": [8.32, 2.8, 7.38], "Zr95": [2.95, 7.57, 1.25], "Zr96": [10.63, 8.34, 8.41], "Zr97": [3.16, 4.27, 9.85], "Zr98": [1.15, 4.1, 4.57], "Zr99": [0.6, 5.28, 1.12], "Zr100": [4.31, 1.01, 11.48], "Zr102": [8.68, 4.22, 3.85], "Zr103": [6.8, 3.8, 10.31], "Zr104": [2.17, 1.2, 5.89], "Zr105": [7.03, 1.27, 2.08], "Ru108": [0.49, 10.81, 0.45]}}, {"charge": "0", "unpaired_electrons": 2, "carriers": "on or beside the defect", "lowest_of_the_charges_tried_at_fermi_levels": "above 1.81 eV and below 3.05 eV", "formation_energy_in_r2scan_ev": 7.98, "bonds_of_the_added_Ru": "O at 1.89, O at 1.94, O at 1.96, O at 1.97, O at 2.03, O at 2.04 Å", "atoms_with_most_spin": [{"atom": "Ru108", "spin": 1.51}, {"atom": "O39", "spin": 0.12, "from_the_added_atom_angstrom": 2.0, "bonds": "Ru at 1.97, Zr at 2.08, Zr at 2.11 Å"}, {"atom": "O30", "spin": 0.12, "from_the_added_atom_angstrom": 1.9, "bonds": "Ru at 1.89, Zr at 2.05, Zr at 2.07 Å"}], "other_minima": [{"uncorrected_energy_over_this_in_hse06_ev": 1.3, "unpaired_electrons": 4}], "unpaired_electrons_tried_in_either_method": [0, 2, 4], "starts": {"HSE06": 2, "r²SCAN": 13}, "largest_force_ev_per_angstrom": 0.014, "relaxed_positions_of_atoms_that_moved_over_0.15_angstrom": {"O1": [11.02, 0.76, 10.71], "O2": [0.75, 1.38, 7.39], "O3": [9.97, 6.36, 8.61], "O4": [5.34, 4.47, 1.0], "O5": [1.35, 9.2, 1.36], "O6": [9.09, 8.59, 9.74], "O7": [5.8, 11.14, 7.23], "O9": [10.07, 6.52, 0.8], "O10": [9.84, 3.85, 2.0], "O11": [0.59, 10.24, 9.36], "O12": [8.15, 4.29, 5.85], "O13": [11.38, 8.69, 4.03], "O14": [4.38, 3.93, 4.18], "O15": [10.2, 10.05, 7.39], "O16": [4.91, 7.34, 0.59], "O17": [-0.26, 7.88, 6.18], "O18": [5.98, 0.9, 0.28], "O19": [7.84, 5.23, 11.27], "O20": [6.07, 11.86, 4.03], "O21": [2.02, 5.14, 8.3], "O22": [10.13, 2.75, 4.5], "O23": [7.8, 6.69, 6.52], "O25": [4.21, 1.58, 6.05], "O27": [3.5, 10.74, 4.52], "O28": [9.28, -0.18, 4.67], "O30": [2.69, 0.01, 10.63], "O31": [3.16, 2.85, 0.52], "O32": [5.88, 7.94, 3.2], "O33": [4.66, 0.59, 9.27], "O35": [1.19, 6.85, 2.23], "O36": [7.51, 5.84, 3.41], "O37": [4.47, 6.48, 8.11], "O38": [1.8, 8.23, 8.24], "O39": [9.67, 9.63, 1.37], "O40": [6.82, 6.79, 9.09], "O41": [3.44, 8.19, 5.88], "O43": [6.75, 2.18, 8.74], "O44": [7.74, 4.48, 8.52], "O46": [8.06, 9.26, 6.01], "O47": [5.03, 4.02, 9.21], "O48": [2.88, 2.66, 8.6], "O49": [8.48, 0.52, 7.61], "O50": [8.96, 12.59, 2.18], "O51": [3.37, 8.65, 10.38], "O52": [5.58, 3.73, 6.66], "O53": [7.53, 7.66, 0.95], "O55": [4.35, 9.23, 8.18], "O56": [7.75, 2.57, 0.53], "O57": [8.95, 8.17, 3.86], "O58": [1.88, 3.25, 6.24], "O59": [3.98, -0.59, 1.91], "O60": [6.97, -0.9, 1.95], "O61": [2.59, 10.95, 7.2], "O62": [4.89, 2.02, 2.39], "O63": [8.35, 11.3, 10.19], "O64": [9.75, 2.34, 9.13], "O65": [4.08, 6.01, 2.55], "O67": [5.54, 6.48, 5.52], "O68": [7.2, 2.91, 3.38], "O71": [10.25, 3.92, 7.16], "O72": [5.85, 9.54, 5.11], "Zr73": [6.25, 6.27, 1.8], "Zr74": [4.75, 2.28, 7.93], "Zr75": [7.79, 9.59, 0.47], "Zr76": [6.78, 0.12, 9.13], "Zr77": [2.7, 6.76, 7.25], "Zr78": [8.65, 6.63, 10.12], "Zr79": [10.39, 7.92, 2.38], "Zr81": [2.72, 10.13, 9.1], "Zr83": [5.62, 2.48, 4.72], "Zr85": [10.18, 0.14, 8.78], "Zr86": [6.23, 5.56, 7.31], "Zr87": [3.84, 3.89, 2.28], "Zr88": [0.86, 3.34, 8.08], "Zr89": [9.74, 2.36, 0.47], "Zr90": [5.25, 8.01, 9.55], "Zr91": [7.49, -0.21, 5.72], "Zr93": [7.19, 7.77, 4.83], "Zr94": [8.32, 2.8, 7.38], "Zr95": [2.92, 7.59, 1.26], "Zr96": [10.62, 8.36, 8.4], "Zr97": [3.15, 4.28, 9.86], "Zr98": [1.15, 4.09, 4.57], "Zr99": [0.59, 5.27, 1.12], "Zr100": [4.3, 1.01, 11.48], "Zr102": [8.68, 4.21, 3.85], "Zr103": [6.8, 3.79, 10.31], "Zr104": [2.16, 1.2, 5.88], "Zr105": [7.04, 1.26, 2.07], "Ru108": [0.49, 10.8, 0.44]}}, {"charge": "−1", "unpaired_electrons": 1, "carriers": "on or beside the defect", "lowest_of_the_charges_tried_at_fermi_levels": "above 3.05 eV and below 3.72 eV", "formation_energy_in_r2scan_ev": 10.2, "correction_included_in_hse06_ev": 0.11, "bonds_of_the_added_Ru": "O at 2.00, O at 2.03, O at 2.03, O at 2.04, O at 2.07, O at 2.18 Å", "atoms_with_most_spin": [{"atom": "Ru108", "spin": 0.83}], "other_minima": [{"uncorrected_energy_over_this_in_hse06_ev": 0.58, "unpaired_electrons": 3}], "unpaired_electrons_tried_in_either_method": [1, 3, 5], "starts": {"HSE06": 2, "r²SCAN": 15}, "largest_force_ev_per_angstrom": 0.01, "relaxed_positions_of_atoms_that_moved_over_0.15_angstrom": {"O1": [10.99, 0.71, 10.64], "O50": [9.05, 12.55, 2.15], "Ru108": [0.51, 10.69, 0.44]}}, {"charge": "−2", "unpaired_electrons": 0, "carriers": "on or beside the defect", "lowest_of_the_charges_tried_at_fermi_levels": "above 3.72 eV", "formation_energy_in_r2scan_ev": 13.15, "correction_included_in_hse06_ev": 0.39, "bonds_of_the_added_Ru": "O at 2.06, O at 2.09, O at 2.09, O at 2.09, O at 2.10, O at 2.27 Å", "other_minima": [{"uncorrected_energy_over_this_in_hse06_ev": 0.47, "unpaired_electrons": 2}], "unpaired_electrons_tried_in_either_method": [0, 2, 4], "starts": {"HSE06": 2, "r²SCAN": 12}, "largest_force_ev_per_angstrom": 0.038, "relaxed_positions_of_atoms_that_moved_over_0.15_angstrom": {"O5": [1.69, 9.28, 1.41], "O30": [2.86, 0.02, 10.38], "O50": [9.06, 12.54, 2.13], "Zr75": [7.92, 9.25, 0.36], "Ru108": [0.57, 10.69, 0.41]}}]}